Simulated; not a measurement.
{"formula": "Ca4GeSb", "space_group": "P4/mmm", "property": "electric field gradients and quadrupole couplings", "method": {"name": "r²SCAN", "program": "dft", "known_error": "In our tests on 74 crystals, 83 quadrupole couplings of various elements lay typically 10% from the measured ones, and within 25% four times in five, though small ones can be far off."}, "notes": ["The gradients are for atoms at rest. Vzz is the tensor's principal value of largest size. A coupling is the size of eQVzz/h, for the isotope's tabulated quadrupole moment Q (Stone, IAEA, INDC(NDS)-0833, 2021).", "Spin–orbit coupling is left out, which can move the gradients at and beside Sb. In our tests it moved some heavy elements' by next to nothing, and Bi's in Bi₂Se₃ by over half."], "caution": "Some of these results are doubtful; see the notes after them.", "structure": {"cell": {"a": 5.128, "c": 7.316}, "sites": [["Ca", "4i", 0, 0.5, 0.2332], ["Ge", "1a", 0, 0, 0], ["Sb", "1d", 0.5, 0.5, 0.5]], "relaxed_in": "r²SCAN", "starting_structure": "a guess, made by putting other elements into a known structure and scaling its cell"}, "values": {"sites": {"Ca": {"Vzz_1e21_V_per_m2": -0.91, "asymmetry": 0.52, "isotope": "43Ca", "quadrupole_coupling_size_MHz": 0.896, "highest_NQR_line_MHz": 0.187}, "Ge": {"Vzz_1e21_V_per_m2": 0.79, "asymmetry": 0.0, "isotope": "73Ge", "quadrupole_coupling_size_MHz": 3.76, "highest_NQR_line_MHz": 0.626}, "Sb": {"Vzz_1e21_V_per_m2": 0.4, "asymmetry": 0.0, "Vzz_axis": "along c", "isotope": "121Sb", "quadrupole_coupling_size_MHz": 5.24, "highest_NQR_line_MHz": 1.57}}}, "ground_state": {"method": "r²SCAN", "program": "dft", "energy_above_hull_meV_per_atom": 28, "magnetic_order": "none"}, "notes_on_the_results": {"notes": ["By Löwdin's projections, Sb's p orbital along the axis of Vzz holds 1.43 electrons, and the two across it 1.46 each on average. These counts move charge from anions to cations, so they compare only between sites with like neighbours, and to about 0.03 electron. In our tests an imbalance of under 0.2 electron followed the gradient poorly.", "At Ca and Ge, a coarser mesh of k-points may change the gradient by up to a quarter, or by 0.04 × 10²¹ V/m² where it is small."]}, "run_times": {"this_property": ["r²SCAN single point with electric field gradients (6 atoms, 2,016 k-points): 10 s on 16 vCPUs (AMD EPYC).", "r²SCAN single point with electric field gradients (6 atoms, 972 k-points): 17 s on 4 vCPUs (AMD EPYC).", "r²SCAN single point (6 atoms, 490 k-points): 13 s on 4 vCPUs (AMD EPYC).", "Together these used 4.7 vCPU-minutes."]}}